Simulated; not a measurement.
{"formula": "Tl3Tm2BiSe6", "space_group": "C2/m", "property": "refractive index and optical absorption", "method": {"name": "r²SCAN+rVV10 by independent particles, moved to HSE06's gap, without excitons, local fields, phonons or spin–orbit coupling", "program": "Our DFT code (and our DFT code for the ground state's spin–orbit coupling)", "known_error": "In our test on PbTe, whose gap spin–orbit coupling nearly closes, this method falsely made it a solar cell of 28% efficiency."}, "notes": ["Coordinates of k are in the reciprocal axes of the conventional cell.", "The remaining notes are on the crystal's structure and ground state.", "Tm is calculated as trivalent, with its 4f electrons held in the core, so their moment and levels are left out. Its PAW file is pslibrary's, regenerated with an added f projector that was set by agreement with VASP.", "Tm's empty 4f level may really lie below the conduction band, and narrow the gap.", "Without spin–orbit coupling, the gap in r²SCAN+rVV10 of a compound of Pb, Bi or Po can be far wider than the real one, as it is in PbTe and Bi₂Te₃.", "With spin–orbit coupling a gap in r²SCAN+rVV10 is usually too narrow, so it needn't be nearer the real one than the gap without."], "caution": "Some of these results are doubtful; see the notes after them.", "values": {"refractive_index_at_long_wavelengths": 3.07, "electronic_permittivity": 9.4, "refractive_index_at_589_nm": 3.66, "refractive_index_at_589_nm_by_polarisation": {"along b": 3.58, "nearly perpendicular to the bc plane": 3.63, "at 10° from c": 3.78}, "birefringence_at_long_wavelengths": 0.102, "birefringence_at_589_nm": 0.2, "abbe_number": null, "onset_of_direct_absorption_at_1_per_μm_eV": 2.11, "onset_above_band_gap_eV": 1.03, "onset_of_direct_absorption_at_10_per_μm_eV": 2.54, "direct_absorption_at_589_nm_per_μm": 0.94, "efficiency_of_an_ideal_solar_cell_0.5_μm_thick_by_direct_absorption_percent": 8.9}, "structure": {"cell": {"a": 7.163, "b": 12.407, "c": 8.014, "beta": 107.3}, "sites": [["Tl", "2a", 0, 0, 0], ["Tl", "4g", 0, 0.3358, 0], ["Tm", "4h", 0, 0.167, 0.5], ["Bi", "2d", 0, 0.5, 0.5], ["Se", "4i", 0.2236, 0, 0.7057], ["Se", "8j", 0.2416, 0.3276, 0.7074]], "relaxed_in": "r²SCAN+rVV10", "starting_structure": "a calculated one from the Alexandria database"}, "ground_state": {"method": "r²SCAN+rVV10", "program": "Our DFT code, and our DFT code for spin–orbit coupling", "energy_above_hull_meV_per_atom": 2, "magnetic_order_without_4f_moments": "none"}, "notes_on_the_results": {"notes": ["Spin–orbit coupling takes much of r²SCAN+rVV10's gap, so this spectrum, which lacks it, may be far from the real one.", "Every transition is moved up by 0.26 eV, which makes the least direct gap 1.95 eV, as in HSE06. The band gap in HSE06 is 1.08 eV, and without phonons nothing is absorbed between the two.", "The transition across r²SCAN+rVV10's least direct gap, at the zone-boundary point k = (0, 0, 0.5), is forbidden or nearly so: its Kane energy 2|p|²/m is under 0.01 eV. The first transition at that point whose mean Kane energy is 1 eV or more lies 0.58 eV higher.", "Some polarisation reaches 1 per μm at 2.02 eV, and at 2.17 eV all of them do, a spread of 0.15 eV. The first polarisation lies nearly perpendicular to the ab plane and the last at 7° from a, 73° apart.", "Up to 9 eV, the mean ε₂, smoothed by 0.1 eV, has a peak of 17 at 4.1 eV.", "Light of 589 nm lies above the direct gap, so the index there is the real part of a complex one, which we haven't tested and which can change fast with the wavelength. The mean index rises by 0.5829 from 656 to 486 nm, for an Abbe number of 4.6, which doesn't count, since the crystal absorbs at or near those wavelengths.", "The mean indices, the absorption, its onsets and the efficiency are from n and k averaged over the three principal polarisations, whose permittivities are the eigenvalues of the complex tensor. The electronic permittivity is the mean of those eigenvalues in the static limit, and so needn't be the mean index squared. At 589 nm the three polarisations have indices of 3.58, 3.63 and 3.78, and coefficients 4πk/λ of 0.48, 0.69 and 1.7 per μm. The onsets that are given for single polarisations are for linear ones, which needn't be these. Where the polarisations differ much, a real film or powder can be far from their mean, depending on its grains' size and orientation.", "Sunlight (AM1.5G) offers 44.7 mA/cm² above the band gap of 1.08 eV, of which a film 500 nm thick on a mirror, with no reflection at its front, absorbs 12.9 by direct transitions. With only the radiative loss of a perfect absorber with that gap, a film's efficiency would be 8.9%. With so indirect a gap a real film also absorbs with a phonon's help, as silicon does, and could be far more efficient.", "With Tl and Bi, spin–orbit coupling could lower the edge by anything from almost nothing to about 1.2 eV, and no value from this spectrum is corrected for that. If p, d or f levels of Tl and Bi form a band edge, spin–orbit coupling mixes them, which can brighten a weak or forbidden transition, though not one that parity forbids, and can shrink the spread between polarisations. The 4f electrons of Tm are held in the core, so every transition from or to them is missing, and the real crystal can absorb light below these onsets.", "Spin–orbit coupling, which is left out, may take much of so narrow a gap or invert it, which would make this spectrum's edge false.", "The onsets share the error of HSE06's gap. We have no test on a narrow gap among heavy atoms with 4f electrons in the core, and in our tests on 56 compounds of Tl, Pb or Bi, HSE06 without spin–orbit coupling missed the measured gap by 0.5 eV on average, and was usually too wide.", "The remaining notes are on the crystal's structure and ground state.", "The earlier builds can't add it with PAW files that hold 4f electrons in the core. The two runs' gaps are 0.44 eV with the coupling and 0.84 eV without it, and the gap that is given adds that change to the ground state's own."]}, "run_times": {"this_property": ["Our DFT code, HSE06 single point with band energies (12 atoms, 48 k-points, bands at 2 k-points): 2.2 min on 16 vCPUs (AMD EPYC).", "Our DFT code, r²SCAN+rVV10 single point with independent-particle optics (12 atoms, 48 k-points, 157 bands, k·p interpolation between the k-points): 4.0 min on 4 vCPUs (Intel Xeon).", "Our DFT code, r²SCAN+rVV10 single point with independent-particle optics (12 atoms, 48 k-points, 1 k-point for the optics, 33 empty bands): 49 s on 4 vCPUs (Intel Xeon).", "Together these used 55 vCPU-minutes."]}}